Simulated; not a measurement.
{"property": "XPS core-level shifts at a defect", "host": "α-Al₂O₃", "formula": "Al2O3", "space_group": "R-3c", "defect": "C on a site of O next to Ga on a site of Al", "symbol": "C_O–Ga_Al(+2)", "charge": 2, "series": ["Core-level shifts of C in α-Al₂O₃", "Core-level shifts of Ga in α-Al₂O₃", "Core-level shifts of the host's atoms around a guest on a site of O next to Ga on a site of Al in α-Al₂O₃"], "method": "Every value is calculated by DFT, and not measured, in the plane-wave PAW program VASP 6.6.1. The cell has 190 sites, on a lattice from r²SCAN in our DFT code, with one mean-value k-point, a cutoff of 410 eV, a finer grid for the density than usual and the PAW files Al_GW, C, Ga_d_GW and O. The start is the lowest state of this charge in an earlier search of many sites, shapes and spins, in r²SCAN and HSE06. Its relaxation is in the meta-GGA r²SCAN, as a closed shell. That state's bonds, charges and core levels are used to choose at most three atoms, within 5.5 Å of the defect. On that structure, r²SCAN, the screened hybrid HSE06 and the GGA PBEsol give each one's binding energy as the difference of two total energies (ΔSCF), without and with a whole core hole. Its electron leaves the cell, the valence electrons relax, and the atoms and the other core electrons are held. The hole has no spin, and there is no spin–orbit coupling. Such an energy holds a constant of the PAW file, so only its shift is given, from a reference in the same supercell. Our own code aligns each cell with the perfect one by its far atoms' core levels, and takes out the potential of a charged defect's images, as Kumagai and Oba's point charges (Phys. Rev. B 89, 195205) in the crystal's calculated static permittivity. Bader charges are from critic2, with the smooth valence density summed in the whole density's basins, so they can differ from all-electron ones. The warm-ups start from neutral atoms' density, which in a charged cell draws a harmless warning from VASP's mixer (BRMIX).", "definitions": "A positive shift is to a higher binding energy. It's that between two peaks of one sample, with one Fermi level, in the limit of few defects. A defect that moves the Fermi level also moves all the peaks together, which isn't counted. A charged defect's own potential is counted, with no screening by free carriers or by a nearby defect of the other sign. The initial-state part is from the Kohn–Sham core level in the ground state, and the screening part is the rest, which is negative where the electrons screen the hole better than at the reference. The final state is the one that an SCF with a closed shell reached, and there are no satellites, widths or intensities. Few atoms lie beside a dilute defect, so a shift doesn't show that its peak could be seen. A small v is a vacancy.", "lab_check": "This method missed its lab check, whose mark was a mean miss of 25%. On 36 shifts of a host's atom with one or two known bonds changed, r²SCAN's mean miss was 0.63 eV, or 56% of the measured shifts' mean size (59% in HSE06 and 52% in PBEsol). Of the 34 that were measured at 0.3 eV or more, it gave 33 the right sign and 1 almost no shift, but it gave the smaller shift of Si–H in silicon the wrong sign. All are lines of O, C, Si, Ge or As, so no metal's line was checked, and none was measured at a lone defect in a bulk crystal. They are of the same bond at a surface, at an interface or in a film, where its strain, screening and charge differ. Our shift was too large in 13 of the 14 where our defect was charged (mostly O–H), and too small in 15 of the 22 where it was neutral. On 6 shifts between two forms of a guest, mostly in heavily doped or implanted samples, r²SCAN's mean miss was 2.55 eV (89%), with every sign right. Most of that miss is from two shifts in SiO₂ between forms of opposite charge, which it made about 2.5 times too large.", "known_error": "In our tests in r²SCAN, a cell about twice as large moved 35 shifts at 16 charged defects by a mean 0.02 eV (1.5% of their mean size) and at most 0.08, and 12 shifts at 6 neutral ones by a mean 0.04 eV (6%) and at most 0.15, at a deep defect in silicon. A cutoff of 600 eV with harder PAW files for the light elements moved 20 shifts by a mean 0.01 eV (0.7%). Like atoms' core levels in the perfect cells differ by up to 0.04 eV, and mostly by under 0.01, so a shift of under 0.1 eV means little. Searching 61 defects again, with three times the random moves, found a lower state at 7 of their 183 stable charges (4%).", "notes": ["In our tests on a few gas molecules, the frozen core of this PAW file for Al put two Al 2p shifts a mean 0.15 eV (12%) off all-electron ΔSCF's in PySCF."], "lines": [{"line": "C 1s", "atom": "C1", "which": "the defect's own C", "neighbours_in_r²SCAN": "2 O at 1.52 to 1.56 Å, 1 Ga at 1.98 Å and 2 Al at 2.05 to 2.13 Å", "Bader_charge_in_r²SCAN_e": -0.31, "against": "the line of C_Al(+1) in the same crystal", "note": "With the hole in the reference the lowest empty level lies only 0.16 eV in r²SCAN and 0.13 eV in PBEsol above the highest filled one, at this k-point. So some charge may have fallen towards that hole, or another final state may lie close by, and this shift is less sure.", "shift_eV": {"r²SCAN": -4.8, "HSE06": -5.04, "PBEsol": -4.24}, "agreement_between_methods": "The three methods agree on the sign. They span 0.80 eV, or 17% of their mean size.", "parts_in_r²SCAN_eV": {"initial_state": -4.24, "screening": -0.56}, "alignment_and_images_included_in_r²SCAN_eV": 0.38, "reference_sites_in_r²SCAN": [{"neighbours": "3 O at 1.30 Å", "Bader_charge_e": 2.35}]}, {"line": "Ga 2p", "atom": "Ga2", "which": "the defect's own Ga", "neighbours_in_r²SCAN": "5 O at 1.92 to 2.12 Å and 1 C at 1.98 Å", "Bader_charge_in_r²SCAN_e": 1.83, "against": "the line of Ga_Al(0) in the same crystal", "shift_eV": {"r²SCAN": 0.25, "HSE06": 0.24, "PBEsol": 0.24}, "agreement_between_methods": "The three methods agree on the sign. They span 0.01 eV, or 4% of their mean size.", "parts_in_r²SCAN_eV": {"initial_state": 0.48, "screening": -0.23}, "alignment_and_images_included_in_r²SCAN_eV": 0.66, "reference_sites_in_r²SCAN": [{"neighbours": "6 O at 1.90 to 2.05 Å", "Bader_charge_e": 1.98}]}, {"line": "Al 2p", "atom": "Al8", "which": "the Al whose bonds the defect changes most, or one of several such, which is on or near a site of its own, 2.0 Å from the nearest part of the defect", "neighbours_in_r²SCAN": "5 O at 1.78 to 2.02 Å and 1 C at 2.05 Å", "Bader_charge_in_r²SCAN_e": 2.49, "against": "the line of Al in the perfect crystal", "shift_eV": {"r²SCAN": 0.79, "HSE06": 0.81, "PBEsol": 0.77}, "agreement_between_methods": "The three methods agree on the sign. They span 0.04 eV, or 5% of their mean size.", "parts_in_r²SCAN_eV": {"initial_state": 0.97, "screening": -0.18}, "alignment_and_images_included_in_r²SCAN_eV": 0.66, "reference_sites_in_r²SCAN": [{"neighbours": "6 O at 1.86 to 1.97 Å", "Bader_charge_e": 2.52}]}], "structure_in_r²SCAN": {"shape": "One C lies between the sites, with 2 O at 1.52 to 1.56 Å, 1 Ga at 1.98 Å and 2 Al at 2.05 to 2.13 Å. One Ga lies on a 6-fold site of Al, with 5 O at 1.92 to 2.12 Å and 1 C at 1.98 Å. A 4-fold site of O is empty, 1.06 Å from the C and 1.92 Å from the Ga. Those two atoms are 1.98 Å apart. Of the host's other atoms, these have drawn apart: O–Al from 1.97 to 2.64 Å.", "largest_force_eV_per_Å": 0.02, "triplet_above_the_closed_shell_at_this_structure_and_k_point_eV": 3.64, "nearest_and_most_shifted_atoms": {"columns": "atom, x, y and z (Å from the defect's middle), Bader charge (e), and initial-state shift (eV; Al 2p, C 1s, Ga 2p and O 1s) from its own site in the perfect crystal, or for one of the defect's own atoms from its reference", "rows": ["C1 -0.189 0.054 0.822 -0.31 -4.24", "Ga2 0.977 0.048 -0.779 +1.83 +0.48", "O3 0.057 -1.109 1.770 -1.40 +2.90", "O4 0.051 1.199 1.852 -1.39 +2.88", "O5 1.756 1.670 -0.101 -1.59 +0.48", "O6 1.906 -1.480 -0.060 -1.59 +0.59", "O7 2.361 -0.006 -2.235 -1.60 +0.63", "Al8 -1.657 1.486 0.853 +2.49 +0.97", "Al9 -1.738 -1.323 1.317 +2.50 +0.95", "O10 0.138 1.294 -2.207 -1.61 +0.67", "O11 0.105 -1.259 -2.206 -1.61 +0.78", "Al12 -1.555 -1.473 -1.498 +2.50 +0.88", "O13 -0.814 -2.524 -0.076 -1.67 +1.03", "O14 -2.963 -1.323 -0.047 -1.69 +1.15", "Al15 0.957 0.022 3.057 +2.52 +1.09", "O16 -2.345 0.162 2.210 -1.69 +0.81", "O17 -2.248 2.633 2.155 -1.68 +1.03", "O18 1.562 -1.278 4.257 -1.68 +1.05", "O19 0.117 -3.883 2.110 -1.68 +1.04"]}, "references": {"C_Al(+1)": "One C lies 0.86 Å from a 6-fold site of Al, with 3 O at 1.30 Å.", "Ga_Al(0)": "One Ga lies on a 6-fold site of Al, with 6 O at 1.90 to 2.05 Å."}, "primitive_cell_Å": ["-4.7596 0.0000 0.0000", "2.3798 -4.1219 0.0000", "-2.3798 1.3740 4.3321"], "supercell_matrix": [[-2, -3, -1], [0, 2, -1], [3, 0, -1]], "nearest_image_Å": 12.7}, "run_times": ["r²SCAN relaxation in VASP, with core levels and a triplet's single point, 3 runs (190 atoms): 518 to 1,253 s each on 16 vCPUs (AMD EPYC, Intel Xeon).", "r²SCAN relaxation of the perfect cell in VASP, with core levels (190 atoms): 185 s on 16 vCPUs (Intel Xeon).", "r²SCAN single point in VASP, and its Bader charges in critic2, 4 runs (190 atoms): 383 to 488 s each on 16 vCPUs (AMD EPYC, Intel Xeon).", "r²SCAN single points without a core hole and with each, in VASP, from a semilocal warm-up, 5 runs (190 atoms): 357 to 828 s each on 16 vCPUs (AMD EPYC, Intel Xeon).", "HSE06 single point without a core hole, in VASP, from a semilocal warm-up, 4 runs (190 atoms): 898 to 1,055 s each on 16 vCPUs (AMD EPYC, Intel Xeon).", "HSE06 single point with a core hole, in VASP, from a semilocal warm-up, 7 runs (190 atoms): 961 to 1,910 s each on 16 vCPUs (AMD EPYC, Intel Xeon).", "PBEsol single points without a core hole and with each, in VASP, from a semilocal warm-up, 5 runs (190 atoms): 172 to 413 s each on 16 vCPUs (AMD EPYC, Intel Xeon).", "PBEsol single point without a core hole, in VASP, from a semilocal warm-up (190 atoms): 137 s on 16 vCPUs (AMD EPYC)."]}